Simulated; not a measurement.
{"formula": "Cr3IrB3", "space_group": "Cmcm", "property": "plasma frequency and Fermi velocity", "method": {"name": "r²SCAN", "program": "The DFT code and BoltzTraP2 26.3.1", "known_error": "In our tests on 28 metals, its plasma frequencies missed the measured ones by 13% in the median and were mostly too high, most of all in the magnets Fe and FeSn, at 1.7 and 2.6 times the measured."}, "notes": ["BoltzTraP2 interpolated the bands from 700 irreducible k-points. The sums over the Fermi surface are at 300 K, without spin–orbit coupling. The plasma frequency is Drude's, unscreened. All electrons are taken to have one mean free path λ, which isn't calculated. Correlations that make electrons heavier are left out.", "These are the figures of the magnetic order that is given, and can change much with that order.", "The remaining notes are on the crystal's structure and ground state.", "r²SCAN puts the magnetic metals Cr, Fe and Co too low in energy beside many of their compounds, so one that has been made can seem unstable, most of all where that element is among its competing phases.", "r²SCAN can give a metal moments that are too large, or that the real one lacks, and can choose the wrong order."], "values": {"plasma_frequency_eV": 1.79, "rms_fermi_velocity_1e5_m_per_s": 1.81, "resistivity_times_mean_free_path_1e-16_ohm_m2": 29.8, "lowest_plasma_frequency_eV": 0.6, "highest_plasma_frequency_eV": 2.57, "resistivity_times_mean_free_path_along_best_axis_1e-16_ohm_m2": 15.0, "resistivity_times_mean_free_path_along_worst_axis_1e-16_ohm_m2": 247}, "structure": {"cell": {"a": 2.892, "b": 8.418, "c": 11.337}, "sites": [["Cr", "4c", 0, -0.0006, 0.25], ["Cr", "8f", 0, 0.2823, 0.1183], ["Ir", "4a", 0, 0, 0], ["B", "4c", 0, 0.7056, 0.25], ["B", "8f", 0, 0.4136, 0.625]], "relaxed_in": "r²SCAN", "starting_structure": "a guess, made by putting other elements into a known structure and scaling its cell"}, "ground_state": {"method": "r²SCAN", "program": "dft", "energy_above_hull_meV_per_atom": 99, "magnetic_order": "antiferromagnetic"}, "notes_on_the_results": {"notes": ["The plasma frequency is 2.57 eV along a, 1.64 along b and 0.60 along c, with a root mean square of 1.79. On their own k-mesh, these sums have 0.37 states per eV and atom at the Fermi level.", "The resistivity times λ is 15.0 × 10⁻¹⁶ Ω m² along a, 33.6 along b and 247 along c, with a harmonic mean of 29.8."]}, "run_times": {"this_property": ["r²SCAN single point with band energies, 5 runs (14 atoms, 648 k-points, spin-polarised): from 31 s (bands at 114 k-points) to 85 s (bands at 700 k-points) on 16 vCPUs (AMD EPYC), summing to 4.5 min.", "BoltzTraP2, band interpolation and Boltzmann transport, 3 runs (14 atoms, 12 bands): from 6 s (114 irreducible k-points) to 6 s (700 irreducible k-points) on 4 vCPUs (AMD EPYC), summing to 18 s.", "Together these used 73 vCPU-minutes."]}}